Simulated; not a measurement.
{"material": "A monolayer of Ga₂S₃, of α-In₂Se₃'s type, at +2% biaxial strain", "series": ["A monolayer of Ga₂S₃: the biaxial strain changes"], "method": "Plane-wave PAW DFT in VASP, with static nuclei and a dipole correction, for a free-standing layer. It's relaxed in r²SCAN+rVV10 at 600 eV and 9×9 k-points, and everything is relaxed again in each of r²SCAN, PBEsol and LDA. The strain is from each method's own relaxed lattice (positive is tensile), and is held. No larger cell was tried, so an antipolar or other form could lie lower. HSE06 gives single points on the r²SCAN+rVV10 structures, at 350 eV and 9×9 k-points. Levels are generalised Kohn–Sham ones, on the mesh and the lines of symmetry, or for HSE06 on its mesh and at the main method's edges and valleys. Spin–orbit coupling is left out unless it's named, and starts with spin were tried in r²SCAN+rVV10. The layer's type of structure is assumed, and it may never have been made in that form. The polar form is tested by shaking it and relaxing it again without symmetry, in one cell. A reversal is the same in every cell, on the polar form's lattice. Its path is a climbing-image elastic band without symmetry, by way of the lowest of several forms that lie midway between the polarities. Any other of those that lies under that band's top gets a band too, and the lowest top, to within 1%, is the barrier. It's tested for a lower way beside it, by its curvatures or, if it's a midway form, by a shake. HSE06's barrier is only the highest of its energies at the summits and wells of r²SCAN+rVV10's path, and not its own saddle's. Real layers switch by nuclei and moving walls, so the barrier gives no coercive field or Curie temperature. The FFT grids are set by hand, so that compared runs share them, and VASP warns wherever one is under its accurate size.", "definitions": "The cell is hexagonal, with 5 atoms. In the polar form the planes are stacked as AbBcA from the bottom, so that the lower metal is fourfold and the upper one sixfold, and reversal swaps those. The polar shift is the middle anion's height over the metals' mean. A metal counts as sixfold if its second distance to that anion is under 1.38 times its first, unless both metals' are over 1.3 times and they have slid over 0.3 of the lattice constant from the stacking AbCaB. The potential's step is the electrostatic potential in the vacuum above less that below, and so is positive where the dipole points up. An electron's vacuum level is that much higher below than above. The polarisation is the dipole per area, which is ε₀ times the step. The barrier is the top of the path over the polar form, with that form's lattice held.", "known_errors": ["Against measurements, r²SCAN+rVV10's mean absolute error, as a share of their mean, is 0.4% for lattice constants (16 values; 8% in changes between like cases, with 15 of 16 the right way; mark met); 21% for polar displacements in the types of NbOI₂ and CuInP₂S₆ (8 values, mostly too low; 33% in changes between like cases, with 5 of 5 the right way; mark missed); 5% for the metals' pairing in NbOI₂'s type (3 values, mostly too high; 16% in changes between like cases, with 3 of 3 the right way; mark met); and it's right on whether one cell is polar, antipolar or centred for 17 of 17 compounds (mark met). The marks are our own, and were set beforehand. Nearly all those measurements are of bulk crystals, and some at room temperature. They don't include the lattices of SnS, SnSe, GeS or GeSe, on which the methods differ far more.", "Polarisations and barriers weren't checked against measurements. In an early sample of these monolayers, r²SCAN+rVV10's barriers differ from the RPA's by 4.6% (4 cases, mostly above, and 8% at worst). A barrier depends steeply on the lattice. Repeats with other shakes and four times the search found no lower form, and moved the relaxed barriers by up to 0.2 meV a cell in SnS, GeSe and In₂Se₃, and 2.5 meV (0.9%) in CuInP₂S₆.", "In an early sample, Quantum ESPRESSO differs from VASP by 0.1% (2 cases, mostly below, and 0.8% at worst) in the polarisation, and 3.0% (2 cases, and 47% at worst) in the barrier. Each such percentage is the sum of the differences' sizes over the sum of the values'. A later case can differ by more than the sample's worst.", "Band edges and gaps weren't checked against measurements. These methods' gaps, HSE06's included, are usually under a free layer's quasiparticle gap."], "verdict": {"r²SCAN+rVV10": "The polar form is a local minimum.", "r²SCAN": "The polar form is a local minimum.", "PBEsol": "The polar form is a local minimum.", "LDA": "The polar form is a local minimum.", "methods_agree_on_whether_it_has_a_stable_polar_form": "yes"}, "form_relaxed_from_a_polar_start": {"r²SCAN+rVV10": {"lattice_A": [3.665], "thickness_A": 5.84, "polar_shift_A": 0.331}, "r²SCAN": {"lattice_A": [3.68], "thickness_A": 5.83, "polar_shift_A": 0.331}, "PBEsol": {"lattice_A": [3.658], "thickness_A": 5.84, "polar_shift_A": 0.344}, "LDA": {"lattice_A": [3.626], "thickness_A": 5.8, "polar_shift_A": 0.344}, "r²SCAN+rVV10_bonds_A": ["Ga: 1 S at 2.19, 3 S at 2.34", "Ga: 3 S at 2.39, 3 S at 2.61"], "tension_along_x_and_y_N_per_m": {"r²SCAN+rVV10": [2.96, 2.96], "r²SCAN": [2.9, 2.9], "PBEsol": [2.71, 2.71], "LDA": [2.85, 2.85]}, "polarisation_pC_per_m": {"r²SCAN+rVV10": -13.59, "r²SCAN": -13.36, "PBEsol": -12.63, "LDA": -13.0, "HSE06": -14.16}, "potential's_step_V": {"r²SCAN+rVV10": -1.534, "r²SCAN": -1.509, "PBEsol": -1.426, "LDA": -1.468, "HSE06": -1.599}, "gap_eV": {"r²SCAN+rVV10": 2.065, "r²SCAN": 2.029, "PBEsol": 1.567, "PBEsol with spin–orbit coupling": 1.566, "LDA": 1.565, "HSE06": 2.571}, "valence_and_conduction_edges_against_the_vacuum_above_eV": {"r²SCAN+rVV10": [-7.274, -5.209], "r²SCAN": [-7.266, -5.237], "PBEsol": [-6.907, -5.34], "PBEsol with spin–orbit coupling": [-6.905, -5.339], "LDA": [-7.058, -5.493], "HSE06": [-7.62, -5.049]}, "their_places": {"r²SCAN+rVV10": ["0.36 of the way from Γ to M", "Γ"], "PBEsol with spin–orbit coupling": ["0.36 of the way from Γ to M", "Γ"], "HSE06": ["0.32 of the way from Γ to M", "Γ"]}}, "other_forms'_energies_on_that_lattice_meV_per_cell": {"with sixfold metals and the middle anion centred (AbCaB)": {"r²SCAN+rVV10": 533.0, "r²SCAN": 586.43, "PBEsol": 429.85, "LDA": 413.52, "HSE06": 589.27}, "with both metals fourfold": {"r²SCAN+rVV10": 52.59, "r²SCAN": 32.25, "PBEsol": 94.22, "LDA": 107.76}, "polar, but stacked as AbBaC": {"r²SCAN+rVV10": 3.81, "r²SCAN": 3.57, "PBEsol": 4.68, "LDA": 5.57}}, "reversal_with_the_lattice_held": {"barrier_meV_per_cell": {"r²SCAN+rVV10": 53.07, "r²SCAN": 33.49, "PBEsol": 94.22, "LDA": 107.8, "HSE06": 34.59}, "methods_agree_that_the_top_is_above_the_polar_form": "yes", "route": {"r²SCAN+rVV10": "By the form with both metals fourfold, which is its top to within 0.5 meV.", "r²SCAN": "By the form with both metals fourfold, with a top on each side of that.", "PBEsol": "By the form with both metals fourfold, which is its top to within 0.5 meV.", "LDA": "By the form with both metals fourfold, which is its top to within 0.5 meV."}, "r²SCAN+rVV10_path": {"note": "The second half is the first one's image.", "distance_over_all_atoms_A": [0.0, 0.31, 0.73, 1.01, 1.34, 1.64, 2.01, 2.14], "energy_meV_per_cell": [0.0, 6.6, 26.5, 40.1, 48.4, 52.3, 53.1, 52.6], "polar_shift_A": [0.33, 0.32, 0.27, 0.23, 0.17, 0.11, 0.03, 0.0], "potential's_step_V": [-1.53, -1.48, -1.23, -0.99, -0.71, -0.46, -0.11, 0.0], "bonds_at_the_top_A": ["Ga: 1 S at 2.20, 1 S at 2.32, 1 S at 2.35, 1 S at 2.38, 1 S at 3.39", "Ga: 1 S at 2.21, 1 S at 2.32, 1 S at 2.36, 1 S at 2.38, 1 S at 3.30"], "largest_force_left_at_the_top_eV_per_A": 0.009}}, "r²SCAN+rVV10_structure_relaxed_from_a_polar_start": {"cell_A": [[3.1738, -1.8324, 0.0], [3.1738, 1.8324, 0.0], [0.0, 0.0, 20.0]], "fractional_positions": {"S": "0.0000 0.0000 0.3542; 0.3333 0.3333 0.5142; 0.0000 0.0000 0.6459", "Ga": "0.3333 0.3333 0.4046; 0.6667 0.6667 0.5908"}}, "run_times": ["r²SCAN+rVV10 relaxation in VASP, 5 runs (5 atoms): 218 to 746 s each on 8 vCPUs (AMD EPYC, Intel Xeon).", "r²SCAN+rVV10 single point and bands in VASP (5 atoms): 133 s on 16 vCPUs (Intel Xeon).", "r²SCAN+rVV10 relaxation in VASP, 6 runs (5 atoms): 625 to 4,555 s each on 16 vCPUs (AMD EPYC, Intel Xeon).", "r²SCAN+rVV10 elastic band in VASP, 2 runs (5 atoms): 1,822 to 2,132 s each on 32 vCPUs (AMD EPYC).", "r²SCAN relaxation in VASP, 4 runs (5 atoms): 148 to 320 s each on 8 vCPUs (AMD EPYC, Intel Xeon).", "r²SCAN single point and bands in VASP (5 atoms): 158 s on 16 vCPUs (Intel Xeon).", "r²SCAN relaxation in VASP, 6 runs (5 atoms): 341 to 1,208 s each on 16 vCPUs (AMD EPYC).", "r²SCAN elastic band in VASP (5 atoms): 1,703 s on 32 vCPUs (AMD EPYC).", "PBEsol relaxation in VASP, 9 runs (5 atoms): 43 to 497 s each on 8 vCPUs (AMD EPYC, Intel Xeon).", "PBEsol single point and bands in VASP (5 atoms): 59 s on 8 vCPUs (Intel Xeon).", "PBEsol single point and bands with spin–orbit coupling in VASP (5 atoms): 302 s on 16 vCPUs (AMD EPYC).", "PBEsol elastic band in VASP (5 atoms): 392 s on 32 vCPUs (AMD EPYC).", "LDA relaxation in VASP, 9 runs (5 atoms): 42 to 612 s each on 8 vCPUs (AMD EPYC, Intel Xeon).", "LDA single point and bands in VASP (5 atoms): 86 s on 8 vCPUs (AMD EPYC).", "LDA elastic band in VASP (5 atoms): 372 s on 32 vCPUs (AMD EPYC).", "HSE06 single point in VASP, 4 runs (5 atoms): 456 to 2,437 s each on 32 vCPUs (AMD EPYC, Intel Xeon).", "r²SCAN+rVV10 single points with spin in VASP (5 atoms): 625 s on 16 vCPUs (Intel Xeon).", "r²SCAN+rVV10 single points with spin in VASP (5 atoms): 530 s on 8 vCPUs (Intel Xeon)."]}